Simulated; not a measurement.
{"formula": "K2LaPaSe4", "space_group": "P2/m", "property": "magnetic ground state among collinear orders", "method": {"name": "r²SCAN+rVV10", "program": "dft", "known_error": "On compounds of Ce, Yb and the actinides in our tests, it told rightly whether a magnet has a net moment or is an antiferromagnet in 29 of 41, and gave moments to 30 of 43 that have no magnetic order. Its competing phases and elements may have used any of our builds. Put on one zero, their energies agreed within 0.13 meV per atom in nine of ten, but about one magnetic run in fifty ended in another state."}, "notes": ["The moments are spins alone, and a site's is that within a sphere whose radius is about 0.4 of its atom's shortest bond.", "The values with spin–orbit coupling rest on a further run, with no atom moved and the spins started along c. All the others leave it out.", "The polarisation is averaged over about 0.1 eV.", "Few compounds of Pa have been made, so a missing competing phase is likelier than usual.", "A partly filled 5f shell has several states in r²SCAN, and a calculation can end in one that is up to 0.1 eV per atom above the lowest, with another gap and another ranking of the magnetic orders.", "The moments on protactinium are the spins alone, without the orbital moment, which opposes the spin and is usually as large or larger. The real moments on protactinium, and their order, may be quite different, or they may vanish.", "r²SCAN+rVV10 can give a metal moments that are too large, or that the real one lacks, and can choose the wrong order."], "caution": "Some of these results are doubtful; see the notes after them.", "values": {"magnetic_order": "ferromagnetic", "kind_of_order_is_decided_in_this_method": false, "net_moment_μB_per_formula_unit": 1.98, "magnetisation_T": 0.094, "site_moments_μB": {"La": 0.07, "Pa": 1.4}, "spin_polarisation_at_fermi_level_percent": 79, "with_spin_orbit": {"sizes_of_spin_moments_μB": {"Pa": 1.28}, "net_spin_moment_μB_per_formula_unit": 1.9}, "without_it_on_the_same_k_points": {"sizes_of_spin_moments_μB": {"Pa": 1.4}, "net_spin_moment_μB_per_formula_unit": 1.97}, "list_of_orders": [{"order": "spins opposed in none of the Pa–Pa pairs at 4.30 Å, all at 7.50 Å and all at 7.99 Å", "energy_meV_per_magnetic_atom": -47}, {"order": "spins opposed in none of the Pa–Pa pairs at 4.30 Å, all at 7.50 Å and none at 7.99 Å", "energy_meV_per_magnetic_atom": -45}, {"order": "spins opposed in none of the Pa–Pa pairs at 4.30 Å, none at 7.50 Å and all at 7.99 Å", "energy_meV_per_magnetic_atom": -0.5}, {"order": "parallel spins", "energy_meV_per_magnetic_atom": 0}, {"order": "spins opposed in all of the Pa–Pa pairs at 4.30 Å, all at 7.50 Å and none at 7.99 Å", "energy_meV_per_magnetic_atom": 31}]}, "structure": {"cell": {"a": 7.504, "b": 4.299, "c": 7.989, "beta": 108.1}, "sites": [["K", "1a", 0, 0, 0], ["K", "1e", 0.5, 0.5, 0], ["La", "1f", 0, 0.5, 0.5], ["Pa", "1g", 0.5, 0, 0.5], ["Se", "2m", 0.2477, 0, 0.7179], ["Se", "2n", 0.2691, 0.5, 0.2852]], "relaxed_in": "r²SCAN+rVV10", "starting_structure": "a calculated one from the Alexandria database"}, "ground_state": {"method": "r²SCAN+rVV10", "program": "dft", "energy_above_hull_meV_per_atom": 31}, "notes_on_the_results": {"notes": ["By their coarse meshes of k-points, the list's energies can be several meV off.", "The magnetic order is undecided, since the states that were compared may fill their orbitals differently. The values are for the one that ends lowest.", "This is the lowest state found from nine collinear starts. The list's distances and energies, per Pa, are from rougher runs with fewer k-points, on the structure relaxed from parallel spins. With the two compared states relaxed and with the full k-points, the best other state lies 9.3 meV per Pa higher. The list leaves out further states, from +34 up.", "The rougher runs and the final ones disagree by far more than their k-points explain, so they probably reached different fillings of the orbitals. So the differences from parallel spins in the list aren't couplings of the spins, and the order is in doubt.", "It isn't a half-metal: the minority spin has a gap of 2.61 eV, but the Fermi level lies 0.07 eV above it. r²SCAN puts the filled 5f levels of protactinium too high and the empty ones too low, which can close a gap, and then makes its magnetic order and spin polarisation unreliable.", "Spin–orbit coupling takes the ground state's density of states at the Fermi level from 0.34 to 0.49 per eV per atom."]}}